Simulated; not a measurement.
{"formula": "Al2Te5", "space_group": "I4/m", "property": "Seebeck coefficient against doping and temperature", "of": {"carriers": "holes"}, "method": {"name": "Boltzmann equation at a constant relaxation time, on r²SCAN's bands with spin–orbit coupling and without rVV10", "program": "The DFT code and BoltzTraP2 26.3.1", "known_error": "In our only tests with gaps over 1 eV in r²SCAN, on three oxides and TiCoSb, whose gaps reach 2.2 eV, it fell short of all 14 measured coefficients, typically by a third."}, "notes": ["BoltzTraP2 interpolated the bands from 450 k-points that symmetry leaves distinct, and misses further points near the edges by about 1 meV.", "Each mass is that of one parabolic band with as many holes and the same conductivity or Seebeck coefficient.", "The values without an axis are for grains of all orientations side by side.", "While one sign of carrier conducts, the coefficient depends on how the relaxation time changes with energy, and not on its length. The second set of values has scattering in proportion to the density of states, which in doped crystals missed measurements by more, nearly always falling short, and sometimes had the wrong sign.", "The highest power factor is sought among the dopings of 10¹⁷ to 10²¹ per cm³ that give the coefficient the carriers' own sign, and leave the Fermi level within 0.5 eV of the gap.", "Doping only moves the Fermi level in the static crystal's bands, which is crude at 10²¹ per cm³. Phonon drag and polarons are left out, and whether the crystal can be so doped or so heated isn't calculated.", "The remaining notes are on the crystal's structure and ground state.", "The gap in r²SCAN+rVV10 is typically 20 to 30% too narrow, by our tests.", "With spin–orbit coupling a gap in r²SCAN+rVV10 is usually too narrow, so it needn't be nearer the real one than the gap without."], "caution": "Some of these results are doubtful; see the notes after them.", "values": {"net_doping_per_cm3": [1e+18, 1e+19, 1e+20, 1e+21], "seebeck_coefficient_microvolt_per_K": {"300 K": [646, 448, 255, 83], "600 K": [717, 519, 321, 128], "900 K": [738, 551, 352, 154]}, "seebeck_coefficient_with_scattering_by_density_of_states_microvolt_per_K": {"300 K": [574, 377, 194, 54], "600 K": [675, 477, 282, 104], "900 K": [664, 521, 324, 132]}, "seebeck_coefficient_by_axis_microvolt_per_K": {"a": {"300 K": [648, 450, 256, 82], "600 K": [717, 519, 321, 126], "900 K": [738, 549, 351, 152]}, "c": {"300 K": [623, 426, 237, 93], "600 K": [722, 523, 327, 144], "900 K": [737, 566, 369, 176]}}, "conductivity_over_relaxation_time_1e18_per_ohm_m_s": {"300 K": [0.048, 0.48, 4.7, 39], "600 K": [0.038, 0.38, 3.8, 32], "900 K": [0.031, 0.31, 3.0, 27]}, "conductivity_over_relaxation_time_by_axis_1e18_per_ohm_m_s": {"a": {"300 K": [0.066, 0.66, 6.5, 54], "600 K": [0.052, 0.52, 5.2, 44], "900 K": [0.042, 0.42, 4.1, 36]}, "c": {"300 K": [0.013, 0.13, 1.2, 8.9], "600 K": [0.0095, 0.095, 0.93, 8.1], "900 K": [0.0082, 0.08, 0.8, 7.3]}}, "undoped_seebeck_coefficient_microvolt_per_K": {"900 K": -24}, "undoped_seebeck_coefficient_with_scattering_by_density_of_states_microvolt_per_K": {"900 K": -549}, "undoped_seebeck_coefficient_by_axis_microvolt_per_K": {"a": {"900 K": 50}, "c": {"900 K": -401}}, "undoped_conductivity_over_relaxation_time_1e18_per_ohm_m_s": {"900 K": 0.0046}, "undoped_conductivity_over_relaxation_time_by_axis_1e18_per_ohm_m_s": {"a": {"900 K": 0.0058}, "c": {"900 K": 0.0023}}, "undoped_carriers_of_each_sign_per_cm3": {"900 K": 7e+16}, "fermi_level_below_the_valence_band_top_eV": {"300 K": [-0.13, -0.07, 0.0, 0.1], "600 K": [-0.32, -0.2, -0.08, 0.07], "900 K": [-0.52, -0.35, -0.17, 0.04]}, "conductivity_mass_in_electron_masses": {"300 K": [0.58, 0.58, 0.6, 0.73], "600 K": [0.74, 0.74, 0.75, 0.88], "900 K": [0.92, 0.92, 0.93, 1.1]}, "seebeck_mass_in_electron_masses": {"300 K": [3.3, 3.3, 3.3, 2.9], "600 K": [2.8, 2.8, 2.8, 2.4], "900 K": [2.4, 2.4, 2.4, 2.1]}, "highest_power_factor_over_relaxation_time_1e10_W_per_m_K2_s": {"300 K": 38, "600 K": 60, "900 K": 66}, "doping_at_that_power_factor_per_cm3": {"300 K": 3e+20, "600 K": 5e+20, "900 K": 7e+20}, "seebeck_coefficient_at_that_power_factor_microvolt_per_K": {"300 K": 164, "600 K": 182, "900 K": 190}, "gap_of_these_bands_eV": 1.3}, "structure": {"cell": {"a": 8.051, "c": 6.874}, "sites": [["Al", "4d", 0, 0.5, 0.25], ["Te", "2a", 0, 0, 0], ["Te", "8h", 0.1827, 0.3299, 0]], "relaxed_in": "r²SCAN+rVV10", "starting_structure": "a calculated one from the Alexandria database"}, "ground_state": {"method": "r²SCAN+rVV10", "program": "dft", "energy_above_hull_meV_per_atom": 0, "magnetic_order": "none"}, "notes_on_the_results": {"notes": ["The undoped crystal's own electrons and holes change the coefficient by 10 μV/K or more up to 10¹⁸ per cm³ at 900 K, and the second set's often at heavier doping and lower temperature too. Those values hang on the gap, and on giving electrons and holes the same relaxation time. r²SCAN usually makes a gap too narrow. HSE06 gives these bands a gap of 1.58 eV.", "The bands have a gap of 1.30 eV, against a gap of 1.48 eV without spin–orbit coupling.", "Within 0.3 eV of their top, the valence bands have maxima at a point near k = (0.29, 0.17, 0.15) (8 valleys), at the zone-boundary point k = (0.5, 0.5, 0) (2 valleys, 0.02 eV lower), at a point near k = (0.19, 0.17, 0) (4 valleys, 0.22 eV lower) and at the zone-boundary point k = (1, 0, 0) (one valley, 0.28 eV lower). Here k is in the reciprocal axes of the conventional cell. Valleys with a barrier of under 15 meV between them count as one.", "The undoped values hang on the gap, and the coefficient above all on the assumption that electrons and holes have the same relaxation time. At 900 K they hold only for a perfect crystal, since a real one's defects can outnumber so few carriers. At 300 and 600 K the gap is too wide for the sums to give them."]}, "run_times": {"this_property": ["r²SCAN single point, 2 runs (7 atoms): 4 s (45 k-points) and 8 s (192 k-points) on 4 vCPUs (AMD EPYC).", "r²SCAN single point with band energies, 4 runs (7 atoms, 45 k-points): from 6 s (bands at 14 k-points) to 11 s (bands at 39 k-points) on 4 vCPUs (AMD EPYC), summing to 35 s.", "r²SCAN+SOC single point with band energies, 3 runs (7 atoms, 45 k-points): from 7 s (bands at 32 k-points) to 27 s (bands at 266 k-points) on 16 vCPUs (AMD EPYC), summing to 53 s.", "BoltzTraP2, band interpolation and Boltzmann transport (7 atoms, 7 bands, 450 irreducible k-points): 4 s on 4 vCPUs (Intel Xeon).", "BoltzTraP2, band interpolation and search for valleys (7 atoms, 7 bands, 450 irreducible k-points): 3 s on 4 vCPUs (AMD EPYC).", "Together these used 18 vCPU-minutes."]}}